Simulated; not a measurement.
{"formula": "BaH2", "space_group": "P6_3/mmc", "property": "spin–orbit splittings at the band edges", "method": {"name": "r²SCAN with spin–orbit coupling", "program": "dft", "known_error": "In our tests on 11 semiconductors with no atom heavier than tellurium, r²SCAN's split-off energies were typically 5% under the measured ones (in Carrier and Wei, arXiv:cond-mat/0403409), while its gaps are usually too narrow, and its spin splittings have had only one test against measurement (Sakano et al., arXiv:1205.3005)."}, "notes": ["The bands, and so the gap, were made self-consistent with spin–orbit coupling, with no atom moved.", "The crystal has an inversion, which with time reversal keeps every level twofold, so no band's spins are split.", "The remaining notes are on the crystal's structure and ground state.", "The gap in r²SCAN is typically 20 to 30% too narrow, by our tests."], "structure": {"cell": {"a": 4.439, "c": 5.995}, "sites": [["Ba", "2c", "1/3", "2/3", 0.25], ["H", "2a", 0, 0, 0], ["H", "2d", "1/3", "2/3", 0.75]], "relaxed_in": "r²SCAN", "starting_structure": "a calculated one from the Materials Cloud three-dimensional crystals database, as copied in the data set Massive Atomic Diversity"}, "values": {"r²SCAN_gap_without_the_coupling_eV": 2.29, "r²SCAN_gap_with_the_coupling_eV": 2.28, "valence_top_at": "Γ", "conduction_bottom_at": "H", "valence_spin_splitting_meV": 0, "valence_spin_splitting_coefficient_α_eV_Å": 0, "conduction_spin_splitting_meV": 0, "conduction_spin_splitting_coefficient_α_eV_Å": 0}, "ground_state": {"method": "r²SCAN", "program": "dft", "energy_above_hull_meV_per_atom": 20, "magnetic_order": "none"}, "notes_on_the_results": {"notes": ["Without the coupling, neither edge is a threefold level that lies clear of the other bands, so no split-off energy is given.", "The remaining notes are on the crystal's structure and ground state.", "The crystal lies 20 meV per atom above another structure of this formula, a measured one (COD 8103886) in space group Pnma."]}, "run_times": {"this_property": ["r²SCAN+SOC single point with band energies (6 atoms, 100 k-points, with a search for the band edges over many further k-points): 7 s on 16 vCPUs (AMD EPYC)."]}}